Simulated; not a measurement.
{"material": "P-3m1 PtSe₂(0001) on Pmn2₁ AgCu₂PS₄(010)", "family": "metals on semiconductors and insulators", "design": {"substrate": "AgCu2PS4", "film": "PtSe2", "fit": 1}, "method": "One abrupt interface between two stoichiometric slabs in vacuum, at 0 K, with the film strained to the substrate. Indices are on the axes of each space group's standard setting. Each crystal was relaxed beforehand in r²SCAN+rVV10 in VASP. The learned potential PET-MAD ranked its faces and endings, and with D3 chose the arrangement, and but for magnetic metals and some other magnets set the film's thinning and inner displacements and each slab's far face, which DFT holds as they are. r²SCAN+rVV10 in our DFT code (PAW, 480 eV, dipole correction) relaxed up to 6 Å on each side of the interface, and the same atoms of each slab alone, for up to three pairs of endings. The values are those of the pair with the highest work of separation less the cost of its two cuts, which is the potential's less what the bare slabs gain in DFT. Band edges are those of the unstrained bulk crystals in HSE06, plus any spin–orbit shift from r²SCAN in VASP, lined up by the atoms' potentials in each slab's middle, and followed to the interface along any field there.", "check_against_measurements": {"summary": "The barriers were compared with published measurements on 249 pairs, whatever face was measured and with a pair's two barriers related by its measured gap, and were 0.45 eV off for electrons and 0.53 for holes (root mean square), with the largest misses on wide gaps. Their differences between two substrates under one metal beat predicting none, though for electrons only narrowly without the gaps of over 5 eV, but those between two metals on one substrate didn't: they were 0.44 eV off against 0.38, though 70% of those measured at 0.2 eV or more had the right sign. The works were compared with those of 62 pairs, mostly from liquid drops on ceramics or glass and then raised by 28% (the median by which the solid metals' calculated surface energies exceed their liquids' measured surface tensions), and were 0.76 J/m² too high on average, most of all on nitrides, SiC and diamond, and their differences were worse than predicting none (1.04 against 0.54 J/m²). The dipole is unchecked. Where two metals' barriers were calculated to differ by 0.65 eV or more, the measured difference was typically a third of that, so a ranking of metals is the calculation's, and may not hold in real contacts. The 25 electron barriers that were calculated at 0.6 eV or less, with 1.5 eV or more for holes, were 0.5 eV too low on average. About a fifth of the library was added after this comparison: most of its magnets, ordered alloys and semimetals, every crystal of over 24 atoms, and those with Pr, Nd or a noble gas. Eleven electron barriers with those metals, seven of them Cr's, were then 0.77 eV off, or 0.43 without Cr on BN, which was 2.2 eV too low. Three more were stopped unfinished.", "properties": {"electron barrier": {"bar": "missed, with an error in a change of substrate of 0.63 eV, against a bar of 0.40 and 1.31 for predicting no change", "least_change_taken_as_resolved": "0.65 eV"}, "hole barrier": {"bar": "missed, with an error in a change of substrate of 0.80 eV, against a bar of 0.40 and 1.71 for predicting no change", "least_change_taken_as_resolved": "0.8 eV"}}, "failed": {"a barrier's change between two metals on one substrate": "an error of 0.44 eV, against a bar of 0.40 and 0.38 for predicting no change", "work of separation": "an error in a change of 1.04 J/m², against a bar of 0.45 and 0.54 for predicting no change"}}, "known_limit": "Against measurements of liquid metals on crystals with a gap, this method's works of separation did worse than predicting no change. They are those of ideal, clean faces, and can be many times the measured ones, above all on diamond, SiC and nitrides.", "warnings": ["Nothing tests whether the two crystals would react, or whether this interface could be grown. Other faces, endings or oxygen contents can give very different values."], "caution": "Some of these results are doubtful; see the notes after them.", "substrate": {"formula": "AgCu2PS4", "space_group": "Pmn2_1", "lattice_lengths_A": [7.581, 6.244, 6.148], "face": "(010)", "cells_in_the_ending": 1, "outer_planes_before_relaxing": "Cu₂S₂, PS at 0.8 Å, AgS at 1.2 Å, AgS at 3.0 Å", "hse06_gap_eV": 2.49, "r2scan_rvv10_gap_without_spin_orbit_coupling_eV": 1.58, "spin_orbit_coupling_included": true, "bare_ionisation_energy_eV": 5.96, "bare_electron_affinity_eV": 3.46}, "film": {"formula": "PtSe2", "space_group": "P-3m1", "lattice_lengths_A": [3.73, 3.73, 5.346], "face": "(0001)", "cells_in_the_ending": 1, "outer_planes_before_relaxing": "Se, Pt at 1.3 Å, Se at 2.6 Å", "note": "The lattice lengths are the unstrained crystal's, and the bare levels the strained film's.", "bare_work_function_eV": 4.93}, "fit": "4 cells of PtSe₂(0001) on 1 of AgCu₂PS₄(010), with [1-100] along [001], in 46.6 Å² and 84 atoms; the film is strained by +1.6% and −4.9% in the plane and +2.9% along its normal", "values": {"electron_barrier_eV": 1.71, "hole_barrier_eV": 0.79, "work_of_separation_J_per_m2": 0.36, "shortest_distance_across_A": 2.54, "interface_dipole_eV": -0.24}, "standard_errors": {}, "definitions": {"electron_barrier_eV": "The substrate's conduction edge less the Fermi level.", "hole_barrier_eV": "The Fermi level less the substrate's valence edge.", "work_of_separation_J_per_m2": "The energy to part the interface into two relaxed slabs, with the film still strained.", "shortest_distance_across_A": "The shortest distance between an atom of the substrate and one of the film.", "interface_dipole_eV": "How far joining raises the film's levels against the substrate's, from where a common vacuum level puts them."}, "search": ["the learned potential PET-MAD, with D3's dispersion, relaxed 32 placings, and has a work of separation of 0.42 J/m² for this one", "AgCu₂PS₄ ends, before relaxing and in one cell of its face, in Cu₂S₂, PS at 0.8 Å, AgS at 1.2 Å, AgS at 3.0 Å", "PtSe₂ ends, before relaxing and in one cell of its face, in Se, Pt at 1.3 Å, Se at 2.6 Å"], "other_endings": [], "bonding": "shortest distance across 2.54 Å (Se–Cu, the film's atom first); contacts within 1.17 times their covalent radii and 0.7 Å of both atoms' shortest: Se–Cu 4.3 per nm² at 2.54 Å", "structure": {"cell_A": [[6.148, 0.0, 0.0], [0.0, 7.581, 0.0], [0.0, 0.0, 46.08]], "symbols": "S S Cu Cu S P Ag S S Ag P S Cu Cu S S S S Cu Cu S P Ag S S Ag P S Cu Cu S S S S Cu Cu S P Ag S S Ag P S Cu Cu S S Se Pt Se Se Pt Se Se Pt Se Se Pt Se Se Pt Se Se Pt Se Se Pt Se Se Pt Se Se Pt Se Se Pt Se Se Pt Se Se Pt Se", "substrate_atoms": 48, "positions_from_the_learned_potential_A": [[5.33, 2.13, 6.69], [5.33, 5.48, 6.7], [3.26, 1.99, 7.49], [3.26, 5.6, 7.5], [2.01, 3.8, 7.2], [6.1, 3.8, 7.6], [6.08, 0.01, 7.93], [2.46, 0.01, 8.12], [5.62, 3.79, 9.66], [3.07, 3.79, 9.67], [3.05, 0.0, 10.11], [5.11, 7.58, 10.3], [0.01, 1.93, 10.83], [0.01, 5.64, 10.84], [2.28, 1.7, 11.01], [2.28, 5.89, 11.01], [5.36, 2.12, 13.0], [5.36, 5.47, 13.0], [3.1, 1.88, 13.14], [3.1, 5.71, 13.14], [2.03, 3.79, 13.74], [6.12, 3.79, 13.94], [0.01, 0.0, 14.19], [2.51, 0.0, 14.29], [5.58, 3.79, 15.95], [3.09, 3.79, 16.05], [3.05, 0.0, 16.29], [5.11, 0.0, 16.5], [0.03, 1.92, 17.09], [0.03, 5.67, 17.09], [2.29, 1.68, 17.24], [2.29, 5.91, 17.24], [5.39, 2.11, 19.27], [5.39, 5.47, 19.27], [3.13, 1.89, 19.36], [3.13, 5.69, 19.36], [2.05, 3.79, 19.9], [0.01, 3.79, 20.2], [0.08, 7.58, 20.51], [2.58, 7.58, 20.45], [5.64, 3.79, 22.24], [3.16, 3.79, 22.15], [3.06, 0.0, 22.47], [5.13, 0.0, 22.8], [0.12, 1.86, 23.22], [0.12, 5.72, 23.23], [2.35, 1.7, 23.35], [2.35, 5.88, 23.35], [4.65, 7.58, 39.39], [3.67, 5.68, 38.04], [5.77, 5.68, 36.71], [4.85, 0.0, 33.96], [3.87, 5.69, 32.61], [5.96, 5.69, 31.27], [5.06, 7.58, 28.53], [4.07, 5.68, 27.22], [6.14, 5.66, 25.82], [4.65, 3.79, 39.39], [3.67, 1.89, 38.04], [5.77, 1.89, 36.71], [4.85, 3.79, 33.96], [3.87, 1.9, 32.61], [5.96, 1.9, 31.27], [5.08, 3.79, 28.55], [4.07, 1.9, 27.22], [6.14, 1.91, 25.82], [1.58, 1.89, 39.39], [0.6, 7.58, 38.04], [2.7, 7.58, 36.71], [1.78, 1.9, 33.96], [0.79, 0.0, 32.61], [2.88, 7.58, 31.27], [1.96, 1.88, 28.5], [1.0, 7.58, 27.15], [3.15, 7.58, 25.91], [1.58, 5.68, 39.39], [0.6, 3.78, 38.04], [2.7, 3.79, 36.71], [1.78, 5.69, 33.96], [0.79, 3.79, 32.61], [2.88, 3.79, 31.27], [1.96, 5.69, 28.5], [1.01, 3.79, 27.17], [3.13, 3.79, 25.87]], "relaxed_positions_A": [[5.33, 2.13, 6.69], [5.33, 5.48, 6.7], [3.26, 1.99, 7.49], [3.26, 5.6, 7.5], [2.01, 3.8, 7.2], [6.1, 3.8, 7.6], [6.08, 0.01, 7.93], [2.46, 0.01, 8.12], [5.62, 3.79, 9.66], [3.07, 3.79, 9.67], [3.05, 0.0, 10.11], [5.11, 7.58, 10.3], [0.01, 1.93, 10.83], [0.01, 5.64, 10.84], [2.28, 1.7, 11.01], [2.28, 5.89, 11.01], [5.36, 2.12, 13.0], [5.36, 5.47, 13.0], [3.1, 1.88, 13.14], [3.1, 5.71, 13.14], [2.03, 3.79, 13.74], [6.12, 3.79, 13.94], [0.01, 0.0, 14.19], [2.51, 0.0, 14.29], [5.58, 3.79, 15.95], [3.09, 3.79, 16.05], [3.05, 0.0, 16.29], [5.11, 0.0, 16.5], [0.03, 1.92, 17.09], [0.03, 5.67, 17.09], [2.29, 1.68, 17.24], [2.29, 5.91, 17.24], [5.39, 2.11, 19.27], [5.39, 5.47, 19.27], [3.14, 1.89, 19.36], [3.14, 5.69, 19.36], [2.06, 3.79, 19.92], [0.01, 3.79, 20.21], [0.06, 7.58, 20.46], [2.56, 7.58, 20.43], [5.64, 3.79, 22.25], [3.15, 3.79, 22.2], [3.05, -0.0, 22.45], [5.13, -0.0, 22.76], [0.1, 1.86, 23.29], [0.1, 5.72, 23.29], [2.34, 1.7, 23.34], [2.34, 5.88, 23.34], [4.65, 7.57, 39.47], [3.67, 5.68, 38.12], [5.77, 5.68, 36.79], [4.85, -0.0, 34.04], [3.86, 5.68, 32.69], [5.95, 5.68, 31.35], [5.08, 7.58, 28.53], [4.07, 5.68, 27.23], [6.13, 5.65, 25.83], [4.65, 3.78, 39.47], [3.67, 1.89, 38.12], [5.77, 1.89, 36.79], [4.85, 3.79, 34.04], [3.86, 1.89, 32.69], [5.95, 1.89, 31.35], [5.09, 3.79, 28.57], [4.07, 1.9, 27.23], [6.13, 1.92, 25.83], [1.57, 1.89, 39.47], [0.59, 7.57, 38.12], [2.69, 7.57, 36.79], [1.77, 1.89, 34.04], [0.79, -0.0, 32.69], [2.88, 7.58, 31.35], [1.96, 1.88, 28.51], [1.0, 7.58, 27.14], [3.15, 7.58, 25.91], [1.57, 5.68, 39.47], [0.59, 3.78, 38.12], [2.69, 3.78, 36.79], [1.77, 5.68, 34.04], [0.79, 3.79, 32.69], [2.88, 3.79, 31.35], [1.96, 5.7, 28.51], [1.0, 3.79, 27.18], [3.13, 3.79, 25.88]], "largest_force_eV_per_A": 0.029}, "notes_on_the_results": {"warnings": ["The calculated cell of PtSe₂ differs in shape from its measured one by over 5%, so the fit and the strains may not be the real crystal's."]}, "run_times": ["structure search with the learned potential PET-MAD and D3 (84 atoms): 140 s on 16 vCPUs (AMD EPYC).", "r²SCAN+rVV10 potentials and edges of a bulk crystal in our DFT code (16 atoms): 9 s on 16 vCPUs (AMD EPYC).", "HSE06 band edges of a bulk crystal in our DFT code (16 atoms): 15 s on 16 vCPUs (AMD EPYC).", "r²SCAN+rVV10 relaxation of a slab in our DFT code, 3 runs (36 to 84 atoms): 28 to 139 s each on 16 vCPUs (AMD EPYC, Intel Xeon).", "r²SCAN+rVV10 single point of a slab in our DFT code, 3 runs (36 to 84 atoms): 28 to 332 s each on 16 vCPUs (AMD EPYC, Intel Xeon)."]}